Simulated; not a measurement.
{"property": "core-level binding energies and their shifts (XPS)", "surface": "bare Co(0001)", "species": "PH3 (phosphine), adsorbed whole. Its P is bonded to 2 Co of the surface; 1 of its H is bonded to 1 Co of the surface.", "structure_from": "r²SCAN+rVV10 in our DFT code relaxed it, after a search with a learned potential. It's the lowest structure found in which the adsorbate stays whole, but the search also met a lower product of a reaction. In that functional it lies at -1.60 eV from the clean slab and the free adsorbate.", "series": ["Core levels after adsorption of the hydrides of Si, P, S and Cl on bare Co(0001), changing the element", "Core levels after adsorption of the hydrides of group 15 on bare Co(0001), changing the element", "Core levels after adsorption of the compounds MH3 on bare Co(0001), changing the central atom M", "Core levels after adsorption of PH3 on the close-packed faces of bare metals, changing the metal", "Core levels after adsorption of PH3 on the metals, nitrides and oxides that meet in selective deposition, changing the surface"], "slab": "The slab was cut from the bulk crystal, with 4 atomic layers. The lowest 2 are held at the bulk's places. Here its cell has 64 Co, P and 3 H in all, on 0.84 nm², which makes 1.19 of the added species per nm².", "definition": "A binding energy is the energy that takes one electron out of that atom's core shell, with the other electrons relaxed and the nuclei held, as in the main line of an X-ray photoelectron spectrum (XPS). It counts from the Fermi level. For a shift from a gas, the clean face's work function is added. A shift is this line less the other, so that a positive one is a higher binding energy. Its initial-state part is the change in the depth of the shell's Kohn–Sham level without a hole, and its final-state part is the rest, which is negative where the hole is better screened. Satellites, multiplets and vibrations are left out.", "method": "Plane-wave PAW DFT in VASP 6.6.1, in r²SCAN, RPBE and PBEsol, all on that one structure, with a cutoff of 450 eV, real-space projectors, Gaussian smearing of 0.15 eV, a shifted 3×3 mesh, and the Coulomb kernel cut off across the vacuum. The PAW files are Co, P_GW and H. Each energy is the difference of two self-consistent total energies, with and without the hole (ΔSCF). The hole is spherical and has no spin, and the rest of the core is frozen. The runs are spin-polarised, with a free moment. The electron goes to the Fermi level. Our own classical correction, for a charge and its mirror image with the calculated dipole, takes out the repulsion of the hole's periodic images. Charges are Bader's, from critic2, and count the hole's own. They're only a rough guide to a shift, since a hole makes its atom's basin swell, and the border between two atoms of one element moves easily. So a species' gain of Bader electrons overstates what the hole draws from the slab, most of all where its atom is bonded to the surface. A bond here is a distance within about 0.4 Å of the sum of two covalent radii.", "scale": "The calculation gives only differences, so each functional is made to match one measured line of each element, which no shift depends on: P 2p3/2 at 137.04 eV in PH3 gas (our estimate from the 136.87 eV of Perry et al., 1974, on a later calibration); Co 2p3/2 at 778.06 eV from the Fermi level in CoTe₂ (as given by Shelke et al., 2025).", "known_errors": "Our lab check was on faces of metals, clean and with atoms or small molecules. r²SCAN missed 19 measured shifts of the substrate's own top atoms by 0.07 eV on average, or 20% of their mean size (RPBE by 0.06 eV and PBEsol by 0.06 eV), and by 0.1 at most, and had the right sign in 15 of the 15 of 0.2 eV or more. It missed 34 binding energies by 0.20 eV on average, or 0.05% (RPBE by 0.26 eV and PBEsol by 0.27 eV), and by 0.7 at most. In a change of those from one species or surface to another it missed by 0.29 eV, or 23% of the changes' mean size. That met our own marks. It had no case like this one, with such a species on this sort of substrate, so these values' errors may be larger. The scale of Co is set in a metallic crystal, and carries over to other materials less well. On such scales r²SCAN's binding energies of gases were off from measurements by -0.1 to +0.1 eV for Sn, -1.2 to -0.3 eV for Ti, -1.1 to -0.3 eV for Cr, +0.3 to +0.4 eV for Fe and +0.2 to +0.9 eV for Co (at most 0.3%), and no other element was tested. A distance between such a line and another element's has that error too, and shifts between like compounds should be surer. On the molecules by which we chose the PAW files, r²SCAN's shifts differed on average from those of all-electron PySCF, whose whole core relaxes, by 0.25 eV for P (7%; 6 molecules; 0.10 eV in the final-state part alone) and 0.04 eV for Co (5%; 2 molecules; 0.17 eV in the final-state part alone). In tests on Al, Cu or Ru, a line moved by 0.02 eV on average and 0.07 at most with the holes twice as far apart, at the same coverage (6 holes, in PBEsol); by 0.01 eV on average and 0.02 at most with a finer k-mesh (6 holes, in PBEsol); by 0.04 eV on average and 0.14 at most with a cutoff of 600 eV and exact projectors (6 holes, in r²SCAN). At the top of a tall species the holes' distance moved one by 0.11 eV. No thicker slab of a metal was tested. No shift of a surface species from a free molecule was checked against measurements, and such a one also has the error of the face's vacuum level. The lines are for this coverage, and include the field of the species in the other cells. In three PBEsol tests outside metals, a quarter of the coverage moved a line by 0.14 to 0.37 eV, or 14 to 27% of the species' change to the vacuum level. A line also depends on its structure: bonds 0.02 Å shorter moved one molecule's Hf 4f by 0.22 eV.", "substrate": {"about": "Its own lines are of a hole in a supercell of 36 atoms of the bulk crystal, at the slab's calculated lattice. The scales' crystals have lattices of their own, so even a pure metal's line can differ a little from the one that sets its scale.", "binding_energy_eV": {"Co 2p3/2": {"r²SCAN": 778.42, "RPBE": 778.29, "PBEsol": 778.35}}, "clean_face's_work_function_eV": {"r²SCAN": 5.01, "RPBE": 4.78, "PBEsol": 5.1}, "work_function_with_the_species_in_r²SCAN_eV": 4.36}, "lines": [{"line": "P 2p3/2", "atom": "P1", "which_is": "P in PH3, bonded to 3 H, and to 2 Co of the surface", "atoms_like_it_with_itself": 1, "bond_lengths_ang": {"H": [1.42, 1.42, 1.64], "surface Co": [2.17, 2.2]}, "height_over_the_clean_face's_outermost_heavy_atom_ang": 1.9, "binding_energy_eV": {"r²SCAN": 130.33, "RPBE": 130.31, "PBEsol": 130.28}, "shifts": [{"from": "free PH3's P bonded to 3 H", "eV": {"r²SCAN": -1.69, "RPBE": -1.95, "PBEsol": -1.66}, "initial-state_part_in_r²SCAN_eV": 2.09, "final-state_part_in_r²SCAN_eV": -3.78}], "in_r²SCAN": {"bader_charge_without_and_with_the_hole_e": [1.04, 0.02], "species'_gain_of_bader_electrons_with_the_hole": 0.92, "correction_for_the_hole's_images_already_included_eV": -0.01}}, {"line": "Co 2p3/2", "atom": "Co2", "which_is": "surface Co bonded to H and 9 Co, and to P of the species", "atoms_like_it_with_itself": 1, "bond_lengths_ang": {"H": [1.6], "Co": "2.43 to 2.55", "species P": [2.2]}, "height_over_the_clean_face's_outermost_heavy_atom_ang": 0.1, "doubt": "The atom has a moment, so its measured line is split by the hole's spin, and this is only about the mean of those parts.", "binding_energy_eV": {"r²SCAN": 778.43, "RPBE": 778.33, "PBEsol": 778.35}, "shifts": [{"from": "the substrate's own line", "eV": {"r²SCAN": 0.01, "RPBE": 0.03, "PBEsol": 0.0}, "initial-state_part_in_r²SCAN_eV": -0.24, "final-state_part_in_r²SCAN_eV": 0.25}], "in_r²SCAN": {"bader_charge_without_and_with_the_hole_e": [-0.06, -0.11], "moment_without_and_with_the_hole_muB": [1.34, 0.3], "correction_for_the_hole's_images_already_included_eV": 0.0}}, {"line": "Co 2p3/2", "atom": "Co3", "which_is": "surface Co bonded to 9 Co, and to P of the species", "atoms_like_it_with_itself": 1, "bond_lengths_ang": {"Co": "2.43 to 2.55", "species P": [2.17]}, "height_over_the_clean_face's_outermost_heavy_atom_ang": 0.1, "doubt": "The atom has a moment, so its measured line is split by the hole's spin, and this is only about the mean of those parts.", "binding_energy_eV": {"r²SCAN": 778.36, "RPBE": 778.27, "PBEsol": 778.3}, "shifts": [{"from": "the substrate's own line", "eV": {"r²SCAN": -0.06, "RPBE": -0.02, "PBEsol": -0.05}, "initial-state_part_in_r²SCAN_eV": -0.14, "final-state_part_in_r²SCAN_eV": 0.08}], "in_r²SCAN": {"bader_charge_without_and_with_the_hole_e": [-0.05, -0.12], "moment_without_and_with_the_hole_muB": [1.52, 0.35], "correction_for_the_hole's_images_already_included_eV": -0.02}}], "agreement_of_the_functionals": {"shifts_whose_sign_they_agree_on": 1, "shifts_whose_sign_they_disagree_on": 0, "other_shifts_within_0.1_eV_of_zero_in_one_or_more": 2, "their_mean_span": "0.12 eV, or 20% of the shifts' mean size"}, "clean_face's_top_atoms'_binding_energies_in_r²SCAN_eV": ["Co bonded to 9 Co, 0.0 Å deep: 778.28", "Co bonded to 12 Co, 1.9 Å deep: 778.47"], "structure": {"about": "In Å, with z along the outward normal. The atoms with lines are numbered, and the rest of the species and the slab's nearest atoms follow.", "cell_ang": [[9.853, 0.0, 0.0], [-4.927, 8.533, 0.0], [0.0, 0.0, 19.0]], "atoms": ["P1 0.00 0.00 0.00", "Co2 0.69 1.15 -1.74", "Co3 -0.59 -1.05 -1.81", "H 0.87 1.38 -0.16", "H -0.90 0.58 0.93", "H 0.92 -0.53 0.94", "Co 1.90 3.25 -1.89", "Co -1.80 -3.16 -1.90", "Co 0.64 -0.30 -3.77", "Co -0.58 -2.44 -3.81", "Co 1.87 1.81 -3.79", "Co -1.81 -0.32 -3.82", "Co -0.58 3.26 -1.90", "Co 3.14 1.10 -1.90", "Co -3.04 -1.03 -1.89", "Co 0.66 -3.17 -1.89", "Co -1.81 1.10 -1.91", "Co -0.56 1.82 -3.80", "Co 1.92 -1.05 -1.89", "Co 1.88 -2.44 -3.82", "Co -3.04 -2.45 -3.82", "Co 0.66 3.96 -3.82", "Co 3.12 -0.31 -3.82"]}, "run_times": ["the ground state of a slab in VASP, in PBEsol and then RPBE and then r²SCAN (68 atoms): 2,958 s on 16 vCPUs (AMD EPYC).", "a core hole of a slab in VASP, in PBEsol and then RPBE and then r²SCAN, 3 runs (68 atoms): 4,032 to 7,034 s each on 16 vCPUs (AMD EPYC, Intel Xeon)."]}